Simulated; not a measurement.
{"formula": "BaSr5Bi4", "space_group": "C2/m", "property": "relaxed structure and formation energy", "method": {"name": "r²SCAN+rVV10", "program": "our DFT code"}, "notes": ["A learned potential took the relaxation's first steps, and DFT finished it. No distortion of lower symmetry was looked for, except any that an order of spins or orbitals brings, so the crystal may be unstable against one.", "The values with spin–orbit coupling rest on a further run, with no atom moved. All the others leave it out. In our tests on six compounds, our DFT code and VASP differed by 0.01 eV per atom on average in the coupling's effect on the formation energy.", "The hull is built from a list of measured and predicted phases of these elements, in the same method. Most of those were relaxed by a learned potential and then loosely by DFT, which in a few left the potential's cell as it was.", "Without spin–orbit coupling, which lowers free atoms of Tl, Pb, Bi and Po, the cohesive energy is too high.", "A label such as Sr1 counts that element's sites, in the structure's order.", "The formation energy is relative to bcc Ba, fcc Sr (ferromagnetic in r²SCAN+rVV10, unlike the real metal; the moments lower that metal by about 8 meV per Sr atom) and rhombohedral Bi.", "Our list of phases has no other structure of this formula, so none was compared."], "caution": "Some of these results are doubtful; see the notes after them.", "values": {"formation_energy_eV_per_atom": -1.059, "energy_above_hull_meV_per_atom": 67, "cohesive_energy_eV_per_atom": 3.27, "band_gap_eV": 0.0, "states_at_fermi_level_per_eV_per_atom": 0.03, "unenhanced_sommerfeld_coefficient_mJ_per_K2_per_mol_of_atoms": 0.07, "density_g_per_cm3": 5.68, "volume_Å3_per_atom": 41.29, "magnetic_order": "none", "formation_energy_with_spin_orbit_eV_per_atom": -1.041, "band_gap_with_spin_orbit_eV": 0.0, "states_at_fermi_level_with_spin_orbit_per_eV_per_atom": 0.04, "dimensions_of_bonding": 3, "is_polar": false, "nearest_neighbours_Å": {"Sr–Bi": 3.31, "Ba–Bi": 3.54}, "neighbours": {"Ba": "6 Bi (4 at 3.54 and 2 at 3.92 Å) and 6 Sr (4 at 3.99 and 2 at 4.19 Å)", "Sr1": "6 Bi (4 at 3.48 and 2 at 3.94 Å), 4 Sr at 3.97 Å and 2 Ba at 4.19 Å", "Sr2": "5 Bi at 3.34 to 3.81 Å, 3 Sr (1 at 3.91 and 2 at 4.20 Å) and 2 Ba at 3.99 Å", "Sr3": "5 Bi at 3.31 to 3.70 Å and 5 Sr (1 at 3.91, 2 at 3.97 and 2 at 4.25 Å)", "Bi1": "7 Sr (6 at 3.44 to 3.49 and 1 at 3.94 Å) and 1 Ba at 3.92 Å", "Bi2": "6 Sr at 3.31 to 3.81 Å and 2 Ba at 3.54 Å"}, "lowest_mixture_of_other_formulas": [{"formula": "Sr3Bi2", "space_group": "R-3", "share_of_atoms": 0.833, "formation_energy_eV_per_atom": -1.116, "structure_is_by_analogy": true}, {"formula": "Ba3Bi2", "space_group": "I-42d", "share_of_atoms": 0.167, "formation_energy_eV_per_atom": -1.177, "structure_is_by_analogy": true}], "energy_above_that_mixture_meV_per_atom": 67}, "structure": {"cell": {"a": 17.646, "b": 5.583, "c": 8.383, "beta": 90.36}, "sites": [["Ba", "2a", 0, 0, 0], ["Sr", "2c", 0, 0, 0.5], ["Sr", "4i", 0.3387, 0, 0.9857], ["Sr", "4i", 0.3403, 0, 0.5191], ["Bi", "4i", 0.1886, 0, 0.2501], ["Bi", "4i", 0.4788, 0, 0.2555]], "relaxed_in": "r²SCAN+rVV10", "before_relaxation": {"source": "a calculated one from the Alexandria database", "space_group": "C2/m", "cell": {"a": 17.985, "b": 5.633, "c": 8.459, "beta": 90.83}, "sites": [["Ba", "2a", 0, 0, 0], ["Sr", "2c", 0, 0, 0.5], ["Sr", "4i", 0.3373, 0, 0.9883], ["Sr", "4i", 0.3402, 0, 0.5187], ["Bi", "4i", 0.1879, 0, 0.2497], ["Bi", "4i", 0.4784, 0, 0.2565]]}}, "notes_on_the_results": {"notes": ["The states at the Fermi level are averaged over about 0.1 eV. Its bands overlap so little that this average may be what gives it most of them, so they and the Sommerfeld coefficient are only rough.", "No moments survive from a start with parallel spins.", "Any gap is under 0.05 eV, as the valence and conduction bands touch or nearly do.", "With spin–orbit coupling it has no gap, as the valence and conduction bands touch. Without it there is none, as they touch.", "Its bands, in r²SCAN+rVV10, touch or overlap only slightly, and that functional can close a real gap."], "on_the_method": {"known_error": "On compounds with a large volume per atom in our tests, it missed measured formation enthalpies by 0.06 eV per atom and volumes by 1.7% on average. Its competing phases and elements may have used any of our builds. Put on one zero, their energies agreed within 0.13 meV per atom in nine of ten, but about one magnetic run in fifty ended in another state."}}, "run_times": {"relaxation_and_ground_state": ["The learned potential PET-MAD, first guess at the structure, which DFT may not use (10 atoms): 13 s on 4 vCPUs (AMD EPYC).", "Our DFT code, r²SCAN+rVV10 single point (10 atoms, 24 k-points, spin-polarised): 20 s on 4 vCPUs (AMD EPYC).", "Our DFT code, r²SCAN+rVV10 single point, 2 runs (10 atoms, 100 k-points, light settings): 7 s and 12 s (spin-polarised) on 16 vCPUs (AMD EPYC).", "Our DFT code, r²SCAN+rVV10 relaxation, 2 runs (10 atoms): 15 s (216 k-points, 2 steps) and 17 s (120 k-points, 6 steps) on 16 vCPUs (AMD EPYC).", "Our DFT code, r²SCAN+rVV10 single point with band energies, 3 runs (10 atoms, 128 k-points): from 10 s (bands at 21 k-points) to 24 s (bands at 157 k-points) on 16 vCPUs (AMD EPYC), summing to 44 s.", "Our DFT code, r²SCAN+rVV10 single point with density of states (10 atoms, 48 k-points, 384-point k-mesh for the density of states): 13 s on 16 vCPUs (AMD EPYC).", "Our DFT code, r²SCAN+rVV10+SOC single point with density of states (10 atoms, 48 k-points, 384-point k-mesh for the density of states): 3.0 min on 16 vCPUs (AMD EPYC).", "Our DFT code, r²SCAN+rVV10+SOC single point with band energies (10 atoms, 48 k-points, bands at 13 k-points): 18 s on 16 vCPUs (AMD EPYC).", "Together these used 84 vCPU-minutes."]}}